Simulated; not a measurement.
{"formula": "BaPd2As2", "space_group": "P4/mmm", "property": "surface energy and work function", "of": {"face": "(1 0 0)", "termination": "half a plane of PdAs2, with BaPd at 2.19 Å beneath it as cut"}, "method": {"name": "r²SCAN on a slab", "program": "dft", "known_error": "In our r²SCAN tests, work functions were 0.2 eV too low on average and up to 0.7 (37 faces of 16 crystals), and five elements' mean surface energies within 21% of measurement; compounds' are untested."}, "notes": ["The surface stress is rough: in our test on one face of a metal, it went from 0.8 to 1.9 N/m with the mesh and the thickness.", "The cut leaves half of one plane on each side, and a face that ends in a whole plane can have very different values.", "The cut breaks 15.7 Ba–As (3.48 Å), 7.9 Pd–As (2.56 Å) and 7.9 Pd–Pd (3.09 Å) bonds per nm², for the two new faces together.", "The slab is bare and stoichiometric. A learned potential (PET-OMat) chose its cut and starting positions, from which r²SCAN relaxed it. A reconstruction may have been missed, and no other thickness was tried."], "values": {"surface_energy_J_per_m2": 0.93, "work_function_eV": 4.43, "tensile_surface_stress_averaged_over_directions_N_per_m": 0.3, "outer_atoms_move_out_from_slab_middle_A": {"Pd": 0.09, "As": -0.12}}, "structure": {"cell": {"a": 4.376, "c": 5.822}, "sites": [["Ba", "1a", 0, 0, 0], ["Pd", "2e", 0, 0.5, 0.5], ["As", "2h", 0.5, 0.5, 0.2729]], "relaxed_in": "r²SCAN", "starting_structure": "a calculated one from the Materials Project", "slab": {"atoms": 40, "thickness_A": 17.5, "surface_cell": {"a": 4.38, "b": 11.64, "gamma": 90.0}}}, "ground_state": {"method": "r²SCAN", "program": "dft", "energy_above_hull_meV_per_atom": 0, "magnetic_order": "none"}, "notes_on_the_results": {"notes": ["Another cut of this face gives 1.13 J/m², as the mean of its two sides."]}, "run_times": {"this_property": ["The learned potential PET-OMat, first guess at the structure, which DFT may not use (5 atoms): 11 s on 4 vCPUs (Intel Xeon).", "The learned potential PET-OMat, screening and relaxations of candidate slabs, 3 runs (at most 112 atoms): from 41 s (1 face) to 1.8 min (12 faces) on 16 vCPUs, summing to 3.5 min.", "r²SCAN relaxation in a fixed cell (30 atoms, 36 k-points, cell with vacuum, 6 steps): 7.2 min on 4 vCPUs (AMD EPYC 7571).", "r²SCAN relaxation in a fixed cell, 4 runs (cell with vacuum): from 43 s (20 atoms, 63 k-points, 6 steps) to 99 s (50 atoms, 27 k-points, 6 steps) on 16 vCPUs (AMD EPYC), summing to 4.8 min.", "r²SCAN single point, 4 runs: from 37 s (5 atoms, 1,950 k-points) to 4.0 min (30 atoms, 81 k-points, cell with vacuum) on 4 vCPUs, summing to 6.2 min.", "r²SCAN single point, 6 runs: from 20 s (10 atoms, 975 k-points) to 1.8 min (50 atoms, 52 k-points, cell with vacuum) on 16 vCPUs (AMD EPYC), summing to 5.6 min.", "Together these used 4.6 vCPU-hours.", "These runs were for 5 cuts of its faces together."]}}